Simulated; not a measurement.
{"formula": "La6RhO12", "space_group": "R-3", "property": "lattice thermal conductivity", "of": {"temperature_K": 300}, "method": {"name": "the phonons' Boltzmann equation with three-phonon, four-phonon and isotope scattering but none by spins, and wave-like tunnelling between branches, on forces from r²SCAN", "program": "The DFT code, phono3py 4.13 and FourPhonon 1.3, with our own scripts for the force constants", "known_error": "In our test of r²SCAN near 300 K on 44 crystals that are bonded in three dimensions, it lay typically 13% above single crystals' measured values and 50% above polycrystals', and one in ten was off by a factor of 2. None of those was a metal or a magnet, or held hydrogen."}, "notes": ["The crystal is taken as perfectly ordered, and any mixing of its elements on one kind of site, as in a solid solution, would usually lower the conductivity, and greatly if their masses differ widely.", "The conductivity is a mean over directions, for the perfect lattice as it is at 0 K, whether or not that survives to this temperature.", "The force constants were fitted to the forces in 74 randomly displaced supercells, with Born charges found by perturbation theory with PBEsol+U, on the crystal as relaxed in that, with a U of 3.5 eV on Rh.", "The forces are those of the ferromagnetic state that was calculated, at 0 K. Heat that the spins carry is left out, and so is their scattering of phonons. That scattering would lower the lattice's part, above all where the spins are disordered. In our test at 300 K, MnF₂, MnO and MnTe, and NiO and Fe₂O₃ with a U, came out at 0.7 to 1.4 times their measured conductivities, but Cr₂O₃ at 3.4 times.", "The strongest bonds set the cubic forces' share, which says little of a loosely held atom.", "The carriers' medians are weighted by the heat that each mode carries, and that of the free path needn't be the product of the other two. These medians follow whichever modes still carry the heat, so more scattering can raise them.", "Branches are counted from the lowest at each wavevector.", "The phonons' mesh has 375 wavevectors, and a listed mode's share of the heat is that of all its equivalent wavevectors together. The modes nearest Γ also stand for the longer waves that the mesh misses, so their shares, and those of the lowest frequencies, depend on the mesh.", "Tunnelling between branches is in the conductivity, and is left out of the shares of the heat and of the medians.", "The heat capacity and the diffusivity too are the vibrations' alone.", "Wavevectors q are in the reciprocal axes of the conventional cell.", "The remaining notes are on the crystal's structure and ground state.", "r²SCAN can choose the wrong magnetic order, or give one to a crystal that really has none."], "caution": "The crystal's structure or ground state is in some doubt; see the notes after the results.", "values": {"conductivity_W_per_m_K": 3.6, "conductivity_by_axis_W_per_m_K": {"a": 3.3, "b": 3.3, "c": 4.2}, "isotopically_pure_conductivity_W_per_m_K": 3.6, "conductivity_in_100_nm_grains_W_per_m_K": 2.4, "conductivity_by_axis_within_one_100_nm_grain_W_per_m_K": {"a": 2.3, "b": 2.3, "c": 2.6}, "frequency_below_which_heat_is_carried_in_100_nm_grains_cm-1": {"50%": 55, "90%": 155}, "percent_of_heat_by_the_lowest_three_branches_in_100_nm_grains": 67, "lattice_thermal_diffusivity_mm2_per_s": 1.6, "isochoric_heat_capacity_MJ_per_m3_K": 2.19, "heat_carriers": {"median_free_path_nm": 55, "median_speed_km_per_s": 2.7, "median_lifetime_ps": 15, "percent_of_heat_capacity_that_carries_half_the_heat": 0.45}, "frequency_below_which_heat_is_carried_cm-1": {"50%": 45, "90%": 124}, "percent_of_heat_by_frequency_cm-1": {"0 to 25": 18, "25 to 50": 36, "50 to 75": 23, "75 to 100": 7, "100 to 125": 6, "125 to 150": 3, "150 to 175": 1, "175 to 200": 0, "200 to 225": 0, "over 225": 5}, "percent_of_heat_by_branch": {"1": 29, "2": 28, "3": 22, "4": 2, "5": 2, "6": 1, "7 to 57": 17}, "modes_that_carry_the_most_heat": [{"branch": 3, "at": "q = (1/5, 0, 0)", "equivalent_wavevectors": 6, "frequency_cm-1": 42, "speed_km_per_s": 5.4, "lifetime_ps": 17, "percent_of_heat": 6.2}, {"branch": 2, "at": "q = (1/5, 0, 0)", "equivalent_wavevectors": 6, "frequency_cm-1": 21, "speed_km_per_s": 2.8, "lifetime_ps": 52, "percent_of_heat": 5.0}, {"branch": 1, "at": "q = (1/5, 0, 0)", "equivalent_wavevectors": 6, "frequency_cm-1": 20, "speed_km_per_s": 2.7, "lifetime_ps": 52, "percent_of_heat": 4.8}, {"branch": 3, "at": "q = (0, 1/5, 1/5)", "equivalent_wavevectors": 6, "frequency_cm-1": 55, "speed_km_per_s": 5.2, "lifetime_ps": 15, "percent_of_heat": 4.3}, {"branch": 3, "at": "q = (1/5, 0, 1/5)", "equivalent_wavevectors": 6, "frequency_cm-1": 55, "speed_km_per_s": 5.1, "lifetime_ps": 15, "percent_of_heat": 3.9}, {"branch": 1, "at": "q = (0, 0, 1/5)", "equivalent_wavevectors": 2, "frequency_cm-1": 20, "speed_km_per_s": 2.9, "lifetime_ps": 110, "percent_of_heat": 3.9}, {"branch": 2, "at": "q = (0, 0, 1/5)", "equivalent_wavevectors": 2, "frequency_cm-1": 20, "speed_km_per_s": 2.9, "lifetime_ps": 110, "percent_of_heat": 3.9}, {"branch": 3, "at": "q = (0, 0, 1/5)", "equivalent_wavevectors": 2, "frequency_cm-1": 38, "speed_km_per_s": 5.5, "lifetime_ps": 30, "percent_of_heat": 3.7}], "heat_capacity_weighted_anharmonic_linewidth_percent_of_frequency": 2.8, "cubic_forces_at_classical_thermal_displacements_percent_of_harmonic": 16, "four_phonon_percent_of_heat_carrying_phonons_scattering": 5, "tunnelling_percent_of_conductivity": 11}, "structure": {"cell": {"a": 10.286, "c": 9.934}, "sites": [["La", "18f", 0.0486, 0.2566, 0.6489], ["Rh", "3a", 0, 0, 0], ["O", "18f", 0.0381, 0.2281, 0.4052], ["O", "18f", 0.0428, 0.178, 0.894]], "relaxed_in": "r²SCAN", "starting_structure": "a calculated one from the Alexandria database"}, "ground_state": {"method": "r²SCAN", "program": "dft", "energy_above_hull_meV_per_atom": 45, "magnetic_order": "ferromagnetic", "kind_of_order_is_decided_in_this_method": false}, "notes_on_the_results": {"notes": ["The conductivity would be 5% higher without four-phonon scattering, and unchanged in the relaxation-time approximation.", "Our own correction for the longest sound waves, which phono3py's mesh samples poorly, gives 16% of the conductivity.", "The grains' walls are taken to scatter every phonon. The conductivity in grains includes 0.40 W/(m K) of tunnelling, which was calculated again with the walls' scattering added to the modes' widths. The values by axis within one grain include tunnelling.", "Tunnelling isn't calculated again for the mean values without four-phonon scattering and with one isotope of each element, but is held at 0.40 W/(m K).", "By the fitted force constants, the lowest optical mode at Γ is 84 cm⁻¹, moving the atoms mostly perpendicular to c, with 95% of its kinetic energy on La; and the lowest mode of the waves that double the cell, at q = (0, 1/2, 1), is 61 cm⁻¹, with 89% of its kinetic energy on La and 11% on O. A mode can be low because its atoms are heavy, so these shares needn't show which atom is held most loosely.", "A separate calculation of its harmonic spectrum, by frozen waves, found no imaginary mode at its own wavevectors.", "The remaining notes are on the crystal's structure and ground state.", "The magnetic order is undecided, since the lowest states are too close to rank with confidence.", "The gap depends on the order: in r²SCAN and on the same k-points, another state, with opposed spins and no net moment, has a gap that is 0.06 eV wider.", "Without a U, the gap in r²SCAN of a compound with moments on an open d shell can be several times too narrow.", "The ground state leaves out spin–orbit coupling, which is strong on Rh, and can change or remove the moments, and with them the order and any gap."]}, "run_times": {"this_property": ["Drawing of randomly displaced supercells: 2 s on 4 vCPUs (AMD EPYC).", "r²SCAN single point, 78 runs (spin-polarised): from 20 s (57 atoms, 6 k-points) to 94 s (95 atoms, 12 k-points) on 16 vCPUs, summing to 56 min.", "PBEsol+U single point, 3 runs (19 atoms, spin-polarised): from 11 s (3×3×3 k-mesh, light settings) to 17 s (54 k-points) on 4 vCPUs (AMD EPYC), summing to 40 s.", "PBEsol+U single point, 2 runs (19 atoms, spin-polarised): 15 s (162 k-points) and 16 s (160 k-points) on 16 vCPUs (AMD EPYC).", "PBEsol+U relaxation (19 atoms, 81 k-points, spin-polarised, 7 steps): 14 s on 16 vCPUs (AMD EPYC).", "PBEsol+U search for the lowest filling of the orbitals (19 atoms, 3×3×3 k-mesh, spin-polarised, light settings): 91 s on 4 vCPUs (AMD EPYC).", "PBEsol+U single point with band energies, 3 runs (19 atoms, 162 k-points, spin-polarised): from 15 s (bands at 15 k-points) to 27 s (bands at 81 k-points) on 16 vCPUs (AMD EPYC), summing to 60 s.", "PBEsol+U DFPT permittivity and Born charges with their ground state (19 atoms, 162 k-points, further k-points of its own for the field's response, spin-polarised): 1.9 min on 16 vCPUs (AMD EPYC).", "phono3py and FourPhonon, phonon Boltzmann transport with three-phonon scattering and randomly sampled four-phonon processes, after a fit of force constants to given forces (19 atoms, 375 three-phonon q-points): 3.6 min on 16 vCPUs (Intel Xeon).", "Together these used 17 vCPU-hours."]}}